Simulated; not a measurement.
{"material": "amorphous Ta₀.₆Al₀.₄O₂.₁ on Si", "family": "amorphous insulators on silicon, germanium and other cubic channels", "design": {"channel": "Si", "host": "Ta", "guest": "Al", "share": 0.4, "nitrogen": 0}, "what": "one periodic stack of amorphous Ta₀.₆Al₀.₄O₂.₁ and Si(001), with two interfaces", "formula": "Al15Ta23O96Si88", "method": "A stack is periodic, with two abrupt interfaces on Si(001), and has no native oxide, interlayer, hydrogen or fixed charge. The insulator has just enough extra anions to take the electrons of the faces' cut bonds. The insulator was melted and quenched between the faces by the learned potential PET-MAD, with every mass set to 25 u, under restraints that keep the channel whole, its back bonds free of anions, the anions apart and the film unpolarised. Then r²SCAN relaxed it for up to about eight steps at one k-point, with the channel's inner planes held, and lined up the two sides by the potentials at their atoms. The insulator's edges are medians over 6 cells of the glass alone, which PET-MAD quenched and r²SCAN relaxed. They are from PBE0 with 1/ε∞ of exact exchange, in one snapshot of PET-MAD's zero-point and 300 K vibrations. The channel's edges are HSE06's at r²SCAN's lattice, with the valence edge raised as spin–orbit coupling raises r²SCAN's. The code is our DFT code, but for the channel's lattice and spin–orbit shift and the glass's ε∞, which are VASP's.", "check_against_measurements": {"summary": "This method failed its check, against internal photoemission from one group on 12 channels and photoemission from seven groups on silicon. Between channels, a change in the insulator's conduction edge over the channel's valence edge was 0.68 eV off (root mean square), where 0.5 was allowed and predicting no change gives 0.70. A change of insulator was 0.69 eV off for electrons, against 0.64, and 0.87 for holes, against 0.92. Without silica, both were about twice as far off as predicting no change. Against internal photoemission, the conduction edges of insulators other than silica lay 0.5 eV too low on silicon, on average, and 0.5 eV too high on germanium. Barriers for holes were 0.7 eV too high on average, and Al₂O₃'s and HfO₂'s on silicon 0.9 to 2.3 eV too high. Nine of the alloy channels weren't compared, SiGe among them. The channel's gap, which the barrier for electrons subtracts, is unchecked, as are the density, the permittivity and the bonds.", "properties": {}}, "caveats": ["The potential feels no long-range field, and it sets where the ions near the interface end up, and so the interface's dipole. Melting eight pairs again in r²SCAN moved their mean barriers by up to 0.7 eV, and the standard errors leave that out.", "A stack has a gap if r²SCAN gives it over 0.3 eV at its one k-point. The others are averaged in, and the mean is unsound if they are the majority.", "By our own rule, a cell is partly crystallised if its cations' strongest Bragg peak is over half a perfect crystal's. Glassy ones have 0.15 to 0.4 of it, and some lie between.", "The hybrid's gaps of these glasses can miss those of real films by about 2 eV either way. Silica's is 9.9 eV against a measured 8.9 (Afanas'ev and Stesmans, 2000)."], "against_photoemission": "This very pair wasn't compared. In the check's Ta₂O₅ on Si, the barrier for holes is 0.53 eV above one group's measured value. This design may miss by another amount.", "this_stack": {"electron_barrier_ev": 1.121, "hole_barrier_ev": 4.129, "r2scan_gap_at_one_k_point_ev": 1.01}, "mean_of_all_stacks": {"electron_barrier_ev": 0.922, "hole_barrier_ev": 4.327, "percent_with_a_gap": 100.0}, "partly_crystallised": false, "strongest_bragg_peak_of_the_cations": 0.195, "mean_atom_of_the_channel_faces": {"bonds_to_insulator_anions": 2.0, "bonds_to_insulator_cations": 0.0, "bonds_along_the_face": 0.0, "share_with_under_four_bonds": 0.0}, "largest_force_left_ev_angstrom": 0.051, "quench_ps": 13.8, "structure_from_learned_potential": {"lattice_angstrom": [[10.88, 0.0, 0.0], [0.0, 10.88, 0.0], [0.0, 0.0, 33.023]], "sites_fractional": [["Si", 0.0071, 0.0273, 0.4183], ["Si", 0.2265, 0.2229, 0.4172], ["Si", 0.0086, 0.519, 0.4161], ["Si", 0.2149, 0.7285, 0.4141], ["Si", 0.5089, 0.0198, 0.4068], ["Si", 0.7266, 0.2207, 0.4115], ["Si", 0.519, 0.5265, 0.4053], ["Si", 0.7211, 0.7294, 0.4131], ["Si", 0.1203, 0.3717, 0.3762], ["Si", 0.3624, 0.1263, 0.37], ["Si", 0.1129, 0.8793, 0.3752], ["Si", 0.3676, 0.6338, 0.3705], ["Si", 0.6275, 0.3739, 0.3705], ["Si", 0.8756, 0.1247, 0.371], ["Si", 0.6202, 0.8714, 0.3702], ["Si", 0.8692, 0.6247, 0.373], ["Si", 0.9997, 0.2521, 0.3308], ["Si", 0.2434, 0.9944, 0.3305], ["Si", 0.9962, 0.7505, 0.3314], ["Si", 0.2461, 0.4964, 0.3317], ["Si", 0.4962, 0.2501, 0.33], ["Si", 0.7504, 0.9973, 0.3301], ["Si", 0.4959, 0.7511, 0.3286], ["Si", 0.7519, 0.4985, 0.3297], ["Si", 0.125, 0.125, 0.2883], ["Si", 0.375, 0.375, 0.2883], ["Si", 0.125, 0.625, 0.2883], ["Si", 0.375, 0.875, 0.2883], ["Si", 0.625, 0.125, 0.2883], ["Si", 0.875, 0.375, 0.2883], ["Si", 0.625, 0.625, 0.2883], ["Si", 0.875, 0.875, 0.2883], ["Si", 0.0, 0.0, 0.2471], ["Si", 0.25, 0.25, 0.2471], ["Si", 0.0, 0.5, 0.2471], ["Si", 0.25, 0.75, 0.2471], ["Si", 0.5, 0.0, 0.2471], ["Si", 0.75, 0.25, 0.2471], ["Si", 0.5, 0.5, 0.2471], ["Si", 0.75, 0.75, 0.2471], ["Si", 0.125, 0.375, 0.2059], ["Si", 0.375, 0.125, 0.2059], ["Si", 0.125, 0.875, 0.2059], ["Si", 0.375, 0.625, 0.2059], ["Si", 0.625, 0.375, 0.2059], ["Si", 0.875, 0.125, 0.2059], ["Si", 0.625, 0.875, 0.2059], ["Si", 0.875, 0.625, 0.2059], ["Si", 0.0, 0.25, 0.1647], ["Si", 0.25, 0.0, 0.1647], ["Si", 0.0, 0.75, 0.1647], ["Si", 0.25, 0.5, 0.1647], ["Si", 0.5, 0.25, 0.1647], ["Si", 0.75, 0.0, 0.1647], ["Si", 0.5, 0.75, 0.1647], ["Si", 0.75, 0.5, 0.1647], ["Si", 0.125, 0.125, 0.1235], ["Si", 0.375, 0.375, 0.1235], ["Si", 0.125, 0.625, 0.1235], ["Si", 0.375, 0.875, 0.1235], ["Si", 0.625, 0.125, 0.1235], ["Si", 0.875, 0.375, 0.1235], ["Si", 0.625, 0.625, 0.1235], ["Si", 0.875, 0.875, 0.1235], ["Si", 0.0004, 0.9989, 0.0826], ["Si", 0.2558, 0.2426, 0.0822], ["Si", 0.0036, 0.4961, 0.0825], ["Si", 0.2532, 0.7466, 0.0811], ["Si", 0.5008, 0.9966, 0.081], ["Si", 0.7521, 0.2474, 0.0818], ["Si", 0.5002, 0.4991, 0.0833], ["Si", 0.7512, 0.7463, 0.0835], ["Si", 0.1336, 0.373, 0.0427], ["Si", 0.3713, 0.1106, 0.0379], ["Si", 0.1231, 0.87, 0.0417], ["Si", 0.3778, 0.618, 0.04], ["Si", 0.6221, 0.3713, 0.0429], ["Si", 0.8726, 0.1182, 0.0401], ["Si", 0.6289, 0.8691, 0.0417], ["Si", 0.8708, 0.6144, 0.043], ["Si", 0.0227, 0.2302, 0.0054], ["Si", 0.2167, 0.0073, 0.9957], ["Si", 0.9781, 0.7563, 0.0048], ["Si", 0.2785, 0.4691, 0.9987], ["Si", 0.488, 0.2557, 0.0025], ["Si", 0.7749, 0.9648, 0.9992], ["Si", 0.5229, 0.7258, 0.0011], ["Si", 0.7259, 0.5127, 0.0013], ["O", 0.2983, 0.2702, 0.4572], ["O", 0.6431, 0.4798, 0.8657], ["Ta", 0.9902, 0.6835, 0.9094], ["O", 0.8849, 0.0338, 0.7551], ["O", 0.9626, 0.7914, 0.5985], ["Ta", 0.6124, 0.6457, 0.7461], ["O", 0.8003, 0.0985, 0.5505], ["O", 0.7354, 0.9017, 0.6035], ["O", 0.781, 0.6503, 0.6262], ["O", 0.0205, 0.8456, 0.8993], ["O", 0.0916, 0.6014, 0.8723], ["O", 0.588, 0.7104, 0.8944], ["O", 0.865, 0.4605, 0.6742], ["Ta", 0.1975, 0.4425, 0.7437], ["O", 0.8477, 0.6089, 0.5417], ["O", 0.1824, 0.4535, 0.8041], ["Ta", 0.4437, 0.8314, 0.9038], ["O", 0.5449, 0.2421, 0.4883], ["O", 0.1208, 0.9957, 0.7859], ["Al", 0.0652, 0.6688, 0.7241], ["O", 0.2216, 0.6126, 0.7333], ["Ta", 0.0985, 0.2517, 0.9179], ["O", 0.1197, 0.6352, 0.5267], ["Al", 0.0218, 0.8229, 0.6463], ["O", 0.387, 0.2871, 0.6559], ["Ta", 0.4841, 0.1619, 0.6749], ["O", 0.2467, 0.9383, 0.866], ["O", 0.7738, 0.2392, 0.4577], ["O", 0.6768, 0.161, 0.8011], ["O", 0.3247, 0.4588, 0.8726], ["O", 0.7553, 0.4625, 0.9558], ["O", 0.5535, 0.2037, 0.9631], ["O", 0.5433, 0.2196, 0.7239], ["O", 0.1442, 0.0609, 0.7039], ["O", 0.0503, 0.4236, 0.5505], ["O", 0.9359, 0.2212, 0.8192], ["O", 0.1218, 0.1253, 0.9887], ["O", 0.8815, 0.8616, 0.9886], ["O", 0.6128, 0.1197, 0.6398], ["O", 0.2457, 0.7767, 0.4605], ["O", 0.2629, 0.2654, 0.925], ["O", 0.3849, 0.3602, 0.9886], ["O", 0.739, 0.6759, 0.7096], ["Ta", 0.033, 0.9468, 0.7384], ["Al", 0.3601, 0.4028, 0.9236], ["O", 0.3489, 0.9025, 0.5246], ["O", 0.1189, 0.1235, 0.4304], ["Al", 0.2352, 0.3364, 0.6441], ["O", 0.6753, 0.0099, 0.4914], ["O", 0.1697, 0.1973, 0.6293], ["Al", 0.6021, 0.0848, 0.932], ["O", 0.6546, 0.1223, 0.8834], ["O", 0.5137, 0.3392, 0.8078], ["Ta", 0.9187, 0.4759, 0.5184], ["Ta", 0.7096, 0.2021, 0.5127], ["O", 0.4856, 0.8473, 0.8486], ["Al", 0.2495, 0.9486, 0.6848], ["O", 0.0681, 0.0943, 0.9022], ["O", 0.5016, 0.4913, 0.931], ["Ta", 0.2241, 0.7819, 0.5167], ["O", 0.6168, 0.6919, 0.5658], ["Al", 0.5602, 0.709, 0.8385], ["O", 0.8286, 0.6416, 0.9046], ["O", 0.118, 0.6184, 0.4248], ["O", 0.2457, 0.7068, 0.8042], ["O", 0.6151, 0.1216, 0.4144], ["Ta", 0.5106, 0.9212, 0.5025], ["Ta", 0.6532, 0.5514, 0.9157], ["O", 0.3497, 0.9058, 0.7773], ["Ta", 0.1003, 0.2989, 0.817], ["O", 0.2309, 0.4616, 0.6098], ["O", 0.6079, 0.2083, 0.56], ["Al", 0.5073, 0.3491, 0.7548], ["O", 0.9549, 0.4843, 0.462], ["O", 0.4412, 0.4604, 0.4411], ["Ta", 0.666, 0.0552, 0.587], ["Al", 0.8423, 0.6209, 0.6727], ["O", 0.2265, 0.9437, 0.9514], ["Al", 0.8128, 0.9129, 0.4839], ["O", 0.1057, 0.8896, 0.5333], ["O", 0.9621, 0.9381, 0.6807], ["O", 0.1612, 0.9149, 0.6412], ["O", 0.8039, 0.3523, 0.5259], ["O", 0.0302, 0.6796, 0.9651], ["O", 0.0629, 0.3466, 0.8722], ["Ta", 0.7747, 0.7403, 0.5796], ["O", 0.2032, 0.8334, 0.7191], ["O", 0.3374, 0.6495, 0.5462], ["Ta", 0.9588, 0.3606, 0.7052], ["O", 0.4636, 0.7751, 0.9598], ["O", 0.2174, 0.1846, 0.8228], ["Ta", 0.2109, 0.5061, 0.5557], ["O", 0.5455, 0.9717, 0.5588], ["O", 0.6356, 0.6307, 0.9864], ["O", 0.9915, 0.2962, 0.9614], ["O", 0.4752, 0.9904, 0.9198], ["O", 0.1474, 0.382, 0.6881], ["O", 0.7704, 0.7887, 0.4542], ["Ta", 0.4266, 0.363, 0.4874], ["Al", 0.3076, 0.7575, 0.7559], ["O", 0.4573, 0.7119, 0.7382], ["O", 0.5948, 0.478, 0.7435], ["O", 0.3524, 0.3783, 0.7428], ["O", 0.9342, 0.9852, 0.4584], ["O", 0.4478, 0.5935, 0.8308], ["O", 0.4298, 0.0866, 0.8278], ["O", 0.9552, 0.2129, 0.6736], ["Al", 0.1414, 0.9516, 0.9062], ["O", 0.5106, 0.486, 0.5173], ["Al", 0.5034, 0.6377, 0.533], ["O", 0.8274, 0.3053, 0.7413], ["Ta", 0.5509, 0.1896, 0.845], ["O", 0.851, 0.8602, 0.5332], ["Al", 0.9756, 0.9147, 0.5634], ["O", 0.9954, 0.7862, 0.7523], ["Ta", 0.2765, 0.0038, 0.8149], ["O", 0.0133, 0.5149, 0.7357], ["O", 0.0763, 0.2997, 0.7577], ["O", 0.3932, 0.0193, 0.6811], ["O", 0.6213, 0.6205, 0.4244], ["Ta", 0.0523, 0.0875, 0.6477], ["O", 0.2467, 0.4967, 0.9522], ["O", 0.528, 0.7566, 0.4963], ["Ta", 0.8284, 0.1778, 0.7786], ["O", 0.3044, 0.7212, 0.8923], ["O", 0.9842, 0.0373, 0.5989], ["O", 0.9966, 0.687, 0.6754], ["Al", 0.4824, 0.4415, 0.8496], ["O", 0.2927, 0.3887, 0.5273], ["O", 0.6601, 0.6969, 0.7976], ["O", 0.4795, 0.3003, 0.8817], ["O", 0.4557, 0.9738, 0.4507], ["Ta", 0.2602, 0.6133, 0.8507], ["O", 0.7175, 0.0087, 0.9576]]}, "structure_after_r2scan": {"lattice_angstrom": [[10.88, 0.0, 0.0], [0.0, 10.88, 0.0], [0.0, 0.0, 33.023]], "sites_fractional": [["Si", 0.0126, 0.0304, 0.4153], ["Si", 0.2318, 0.2242, 0.4152], ["Si", 0.0174, 0.5261, 0.4134], ["Si", 0.2217, 0.7374, 0.4113], ["Si", 0.5134, 0.0249, 0.4064], ["Si", 0.7258, 0.2281, 0.4111], ["Si", 0.5217, 0.5309, 0.4047], ["Si", 0.7348, 0.7221, 0.4124], ["Si", 0.125, 0.3737, 0.3758], ["Si", 0.3672, 0.1279, 0.3688], ["Si", 0.116, 0.8833, 0.3731], ["Si", 0.3732, 0.6393, 0.3698], ["Si", 0.6255, 0.3762, 0.3701], ["Si", 0.8761, 0.1306, 0.3712], ["Si", 0.6277, 0.8726, 0.3729], ["Si", 0.8746, 0.623, 0.3701], ["Si", 0.0019, 0.2547, 0.3304], ["Si", 0.2466, 0.9969, 0.3294], ["Si", 0.9993, 0.7522, 0.33], ["Si", 0.2495, 0.4997, 0.3314], ["Si", 0.4983, 0.2517, 0.3291], ["Si", 0.7521, 0.9994, 0.3306], ["Si", 0.5025, 0.7563, 0.3288], ["Si", 0.7519, 0.498, 0.3288], ["Si", 0.125, 0.125, 0.2883], ["Si", 0.375, 0.375, 0.2883], ["Si", 0.125, 0.625, 0.2883], ["Si", 0.375, 0.875, 0.2883], ["Si", 0.625, 0.125, 0.2883], ["Si", 0.875, 0.375, 0.2883], ["Si", 0.625, 0.625, 0.2883], ["Si", 0.875, 0.875, 0.2883], ["Si", 0.0, 0.0, 0.2471], ["Si", 0.25, 0.25, 0.2471], ["Si", 0.0, 0.5, 0.2471], ["Si", 0.25, 0.75, 0.2471], ["Si", 0.5, 0.0, 0.2471], ["Si", 0.75, 0.25, 0.2471], ["Si", 0.5, 0.5, 0.2471], ["Si", 0.75, 0.75, 0.2471], ["Si", 0.125, 0.375, 0.2059], ["Si", 0.375, 0.125, 0.2059], ["Si", 0.125, 0.875, 0.2059], ["Si", 0.375, 0.625, 0.2059], ["Si", 0.625, 0.375, 0.2059], ["Si", 0.875, 0.125, 0.2059], ["Si", 0.625, 0.875, 0.2059], ["Si", 0.875, 0.625, 0.2059], ["Si", 0.0, 0.25, 0.1647], ["Si", 0.25, 0.0, 0.1647], ["Si", 0.0, 0.75, 0.1647], ["Si", 0.25, 0.5, 0.1647], ["Si", 0.5, 0.25, 0.1647], ["Si", 0.75, 0.0, 0.1647], ["Si", 0.5, 0.75, 0.1647], ["Si", 0.75, 0.5, 0.1647], ["Si", 0.125, 0.125, 0.1235], ["Si", 0.375, 0.375, 0.1235], ["Si", 0.125, 0.625, 0.1235], ["Si", 0.375, 0.875, 0.1235], ["Si", 0.625, 0.125, 0.1235], ["Si", 0.875, 0.375, 0.1235], ["Si", 0.625, 0.625, 0.1235], ["Si", 0.875, 0.875, 0.1235], ["Si", 0.0001, 0.0001, 0.0821], ["Si", 0.2554, 0.2435, 0.0819], ["Si", 0.0032, 0.4974, 0.0824], ["Si", 0.2519, 0.749, 0.0809], ["Si", 0.4996, 0.9987, 0.0807], ["Si", 0.7517, 0.2484, 0.0816], ["Si", 0.4995, 0.5002, 0.0831], ["Si", 0.7508, 0.7469, 0.0832], ["Si", 0.1344, 0.3758, 0.0424], ["Si", 0.372, 0.115, 0.0364], ["Si", 0.1245, 0.8744, 0.0401], ["Si", 0.377, 0.6211, 0.0396], ["Si", 0.6231, 0.3742, 0.0423], ["Si", 0.8729, 0.121, 0.0391], ["Si", 0.6297, 0.8727, 0.0415], ["Si", 0.8725, 0.6169, 0.0421], ["Si", 0.0228, 0.2354, 0.0048], ["Si", 0.2158, 0.0144, 0.9938], ["Si", 0.9777, 0.7614, 0.0041], ["Si", 0.278, 0.4729, 0.9981], ["Si", 0.4884, 0.2629, 0.0014], ["Si", 0.7748, 0.9681, 0.9985], ["Si", 0.5243, 0.7291, 0.0018], ["Si", 0.7257, 0.5169, 0.0008], ["O", 0.3069, 0.2715, 0.4552], ["O", 0.6438, 0.4902, 0.8648], ["Ta", 0.9887, 0.695, 0.9086], ["O", 0.8805, 0.0615, 0.7521], ["O", 0.9582, 0.8208, 0.5976], ["Ta", 0.6112, 0.6665, 0.7457], ["O", 0.7823, 0.1237, 0.5352], ["O", 0.726, 0.9386, 0.594], ["O", 0.7709, 0.6906, 0.6248], ["O", 0.0148, 0.8578, 0.8985], ["O", 0.093, 0.6177, 0.8706], ["O", 0.5909, 0.7224, 0.8942], ["O", 0.8658, 0.4887, 0.6707], ["Ta", 0.1972, 0.4668, 0.7424], ["O", 0.8591, 0.6456, 0.5422], ["O", 0.1828, 0.4772, 0.8025], ["Ta", 0.4471, 0.8411, 0.9054], ["O", 0.5532, 0.257, 0.4896], ["O", 0.1168, 0.0199, 0.7826], ["Al", 0.0656, 0.6963, 0.7215], ["O", 0.2203, 0.6373, 0.7314], ["Ta", 0.0985, 0.2625, 0.9181], ["O", 0.1167, 0.6347, 0.5233], ["Al", 0.0178, 0.8495, 0.6449], ["O", 0.3877, 0.304, 0.6559], ["Ta", 0.4851, 0.1787, 0.6738], ["O", 0.2302, 0.9557, 0.8614], ["O", 0.7727, 0.2645, 0.4567], ["O", 0.6769, 0.188, 0.8008], ["O", 0.3224, 0.4757, 0.8716], ["O", 0.7528, 0.4679, 0.9546], ["O", 0.5561, 0.2142, 0.9617], ["O", 0.5453, 0.2408, 0.7227], ["O", 0.1389, 0.084, 0.7015], ["O", 0.0551, 0.4369, 0.5529], ["O", 0.9369, 0.2466, 0.8162], ["O", 0.1222, 0.1337, 0.9855], ["O", 0.88, 0.8641, 0.9868], ["O", 0.5999, 0.1365, 0.6342], ["O", 0.2466, 0.7879, 0.4583], ["O", 0.2636, 0.2736, 0.9229], ["O", 0.3873, 0.3682, 0.9858], ["O", 0.7365, 0.6965, 0.7086], ["Ta", 0.0274, 0.9718, 0.7363], ["Al", 0.3586, 0.4127, 0.9229], ["O", 0.3564, 0.8893, 0.5292], ["O", 0.1247, 0.1249, 0.4289], ["Al", 0.2381, 0.3539, 0.6445], ["O", 0.6724, 0.9497, 0.4832], ["O", 0.1714, 0.2174, 0.6277], ["Al", 0.6044, 0.0939, 0.9318], ["O", 0.6518, 0.1365, 0.8827], ["O", 0.5068, 0.3556, 0.8071], ["Ta", 0.9496, 0.5259, 0.5176], ["Ta", 0.7205, 0.2707, 0.5134], ["O", 0.4857, 0.8613, 0.8496], ["Al", 0.2451, 0.9717, 0.6833], ["O", 0.0639, 0.1082, 0.9003], ["O", 0.4986, 0.505, 0.9282], ["Ta", 0.2284, 0.7879, 0.5146], ["O", 0.6161, 0.7234, 0.5575], ["Al", 0.5618, 0.7249, 0.8389], ["O", 0.8279, 0.6503, 0.9033], ["O", 0.1283, 0.6244, 0.4211], ["O", 0.2504, 0.7252, 0.8031], ["O", 0.6184, 0.1253, 0.418], ["Ta", 0.5108, 0.9187, 0.4968], ["Ta", 0.6544, 0.5606, 0.9153], ["O", 0.3445, 0.9299, 0.7742], ["Ta", 0.1009, 0.3229, 0.8164], ["O", 0.2425, 0.4768, 0.61], ["O", 0.6312, 0.2664, 0.5643], ["Al", 0.5061, 0.3685, 0.754], ["O", 0.9693, 0.5035, 0.4608], ["O", 0.4404, 0.4715, 0.4414], ["Ta", 0.6541, 0.0928, 0.5781], ["Al", 0.8369, 0.6488, 0.67], ["O", 0.2251, 0.9535, 0.9485], ["Al", 0.8258, 0.8993, 0.4792], ["O", 0.1113, 0.8967, 0.5318], ["O", 0.9564, 0.9659, 0.6775], ["O", 0.1573, 0.9392, 0.6392], ["O", 0.8249, 0.4046, 0.5238], ["O", 0.0308, 0.6867, 0.9637], ["O", 0.066, 0.3602, 0.872], ["Ta", 0.7718, 0.7733, 0.576], ["O", 0.1964, 0.8548, 0.7169], ["O", 0.3355, 0.6494, 0.5433], ["Ta", 0.9573, 0.3889, 0.7029], ["O", 0.4648, 0.7812, 0.9604], ["O", 0.2185, 0.2071, 0.8183], ["Ta", 0.2172, 0.5086, 0.5556], ["O", 0.534, 0.0299, 0.5464], ["O", 0.6355, 0.6347, 0.9853], ["O", 0.9904, 0.3062, 0.9615], ["O", 0.4758, 0.0009, 0.9199], ["O", 0.1469, 0.4045, 0.6866], ["O", 0.8073, 0.7618, 0.4527], ["Ta", 0.4269, 0.3698, 0.4865], ["Al", 0.3066, 0.7794, 0.7546], ["O", 0.457, 0.7342, 0.737], ["O", 0.5933, 0.499, 0.7438], ["O", 0.3526, 0.4039, 0.7409], ["O", 0.9396, 0.9835, 0.4547], ["O", 0.4494, 0.6098, 0.8306], ["O", 0.4283, 0.1008, 0.8279], ["O", 0.9545, 0.2414, 0.6703], ["Al", 0.1347, 0.9643, 0.9045], ["O", 0.5148, 0.4918, 0.517], ["Al", 0.5029, 0.6471, 0.5282], ["O", 0.8285, 0.3319, 0.7391], ["Ta", 0.549, 0.2057, 0.8448], ["O", 0.8609, 0.8821, 0.531], ["Al", 0.9834, 0.9363, 0.5609], ["O", 0.9901, 0.811, 0.7497], ["Ta", 0.2726, 0.0258, 0.813], ["O", 0.0135, 0.542, 0.7324], ["O", 0.0746, 0.329, 0.7561], ["O", 0.3893, 0.0395, 0.6808], ["O", 0.6305, 0.6174, 0.4236], ["Ta", 0.048, 0.113, 0.6447], ["O", 0.2427, 0.5021, 0.9516], ["O", 0.506, 0.7504, 0.4873], ["Ta", 0.8261, 0.2044, 0.7767], ["O", 0.3028, 0.7404, 0.8916], ["O", 0.9843, 0.0657, 0.5945], ["O", 0.9926, 0.7133, 0.6731], ["Al", 0.4812, 0.4577, 0.8499], ["O", 0.2948, 0.3882, 0.5272], ["O", 0.6598, 0.7153, 0.7972], ["O", 0.4754, 0.3149, 0.8811], ["O", 0.4435, 0.9851, 0.4493], ["Ta", 0.2605, 0.6314, 0.85], ["O", 0.7174, 0.0126, 0.9566]]}, "definitions": "The barrier for holes is the channel's valence edge less the insulator's, and that for electrons is the insulator's conduction edge less the channel's. By our own rule, the glass's valence edge passes over one filled level for every 20 anions, which in oxides usually puts it 0.2 to 0.7 eV under the highest, and with nitrogen can put it further. Its conduction edge passes over up to as many empty levels that are spread over fewer than ten atoms.", "run_times": ["r²SCAN and HSE06 on the channel's crystal in our DFT code (8 atoms): 26 s on 16 vCPUs (Intel Xeon).", "melt, quench and vibrations of the glass with PET-MAD, 6 runs (105 atoms): 1,544 to 1,998 s each on 4 vCPUs (AMD EPYC, Intel Xeon).", "r²SCAN relaxation of the glass in our DFT code, 6 runs (105 atoms): 143 to 488 s each on 16 vCPUs (AMD EPYC).", "levels of the glass in our DFT code, once with HSE06 and twice with dielectric-dependent PBE0, 6 runs (105 atoms): 181 to 343 s each on 16 vCPUs (AMD EPYC).", "melt and quench of the insulator on the channel with PET-MAD, 10 runs (222 atoms): 1,376 to 5,538 s each on 16 vCPUs (AMD EPYC).", "r²SCAN relaxation of the stack in our DFT code, 10 runs (222 atoms): 93 to 482 s each on 16 vCPUs (AMD EPYC, Intel Xeon)."]}